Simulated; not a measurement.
{"formula": "SmCuSn", "space_group": "P6_3mc", "property": "Seebeck coefficient against doping and temperature", "of": {"carriers": "electrons"}, "method": {"name": "Boltzmann equation at a constant relaxation time, on HSE06's bands without spin–orbit coupling, as our own script fitted them to its levels and r²SCAN's", "program": "Our DFT code and BoltzTraP2 26.3.1", "known_error": "In our tests on five undoped semimetals at 300 K, it had the wrong sign in two, and missed the measured coefficients by 8 to 79 μV/K, while it gave another, Fe₂VAl, a false gap of about 1 eV. In later tests with our DFT code on ScAs and WSi₂, whose bands overlap by over 1 eV, it had the right signs, and missed their small coefficients by up to 7 μV/K. Our only test on a doped crystal whose bands overlap by over 0.1 eV in r²SCAN was Cu₃SbSe₄, which is really a semiconductor, and there it missed measured coefficients by up to 370 μV/K. Those tests were with spin–orbit coupling."}, "notes": ["Each mass is that of one parabolic band with as many electrons and the same conductivity or Seebeck coefficient. Those are of the electrons alone, and count the undoped crystal's own among them.", "The values without an axis are for grains of all orientations side by side.", "While one sign of carrier conducts, the coefficient depends on how the relaxation time changes with energy, and not on its length. The second set of values has scattering in proportion to the density of states, which in doped crystals missed measurements by more, nearly always falling short, and sometimes had the wrong sign. Among undoped semimetals it had the measured sign in CoSi, NbP, NbAs, TaAs and ScAs, but on r²SCAN's bands not in Fe₂VAl.", "Doping only moves the Fermi level in the static crystal's bands, which is crude at 10²¹ per cm³. Phonon drag and polarons are left out, and whether the crystal can be so doped or so heated isn't calculated.", "The remaining notes are on the crystal's structure and ground state.", "Sm is calculated as trivalent, with its 4f electrons held in the core, so their moment and levels are left out. Its PAW file is pslibrary's, regenerated with an added f projector that was set by agreement with VASP.", "The ground state's values with spin–orbit coupling are our DFT code's without it, plus the changes that VASP finds in r²SCAN, since our DFT code can't add it with our PAW files that hold 4f electrons in the core."], "caution": "Some of these results are doubtful; see the notes after them.", "values": {"net_doping_per_cm3": [1e+18, 1e+19, 1e+20, 1e+21], "seebeck_coefficient_microvolt_per_K": {"300 K": [-13, -13, -14, -14], "600 K": [-22, -22, -24, -28], "900 K": [-27, -27, -29, -37]}, "seebeck_coefficient_with_scattering_by_density_of_states_microvolt_per_K": {"300 K": [16, 16, 14, 14], "600 K": [44, 43, 40, 26], "900 K": [54, 54, 54, 42]}, "seebeck_coefficient_by_axis_microvolt_per_K": {"a": {"300 K": [-12, -12, -13, -12], "600 K": [-21, -21, -22, -23], "900 K": [-25, -25, -27, -30]}, "c": {"300 K": [-17, -17, -18, -26], "600 K": [-30, -31, -34, -50], "900 K": [-38, -38, -44, -67]}}, "conductivity_over_relaxation_time_1e18_per_ohm_m_s": {"300 K": [82, 82, 85, 110], "600 K": [82, 82, 85, 110], "900 K": [83, 84, 86, 110]}, "conductivity_over_relaxation_time_by_axis_1e18_per_ohm_m_s": {"a": {"300 K": [100, 100, 110, 140], "600 K": [100, 110, 110, 140], "900 K": [110, 110, 110, 130]}, "c": {"300 K": [35, 36, 37, 56], "600 K": [37, 37, 38, 57], "900 K": [39, 39, 40, 58]}}, "undoped_seebeck_coefficient_microvolt_per_K": {"300 K": -13, "600 K": -22, "900 K": -27}, "undoped_seebeck_coefficient_with_scattering_by_density_of_states_microvolt_per_K": {"300 K": 16, "600 K": 44, "900 K": 54}, "undoped_seebeck_coefficient_by_axis_microvolt_per_K": {"a": {"300 K": -12, "600 K": -21, "900 K": -25}, "c": {"300 K": -17, "600 K": -30, "900 K": -38}}, "undoped_conductivity_over_relaxation_time_1e18_per_ohm_m_s": {"300 K": 82, "600 K": 82, "900 K": 83}, "undoped_conductivity_over_relaxation_time_by_axis_1e18_per_ohm_m_s": {"a": {"300 K": 100, "600 K": 100, "900 K": 110}, "c": {"300 K": 35, "600 K": 37, "900 K": 39}}, "undoped_carriers_of_each_sign_per_cm3": {"300 K": 3.6e+20, "600 K": 3.8e+20, "900 K": 4.2e+20}, "fermi_level_above_the_conduction_band_bottom_eV": {"300 K": [0.16, 0.16, 0.18, 0.32], "600 K": [0.15, 0.15, 0.17, 0.31], "900 K": [0.13, 0.13, 0.15, 0.29]}, "conductivity_mass_in_electron_masses": {"300 K": [0.33, 0.33, 0.34, 0.47], "600 K": [0.36, 0.36, 0.37, 0.49], "900 K": [0.41, 0.41, 0.42, 0.52]}, "seebeck_mass_in_electron_masses": {"300 K": [0.98, 0.98, 0.99, 1.1], "600 K": [1.0, 1.0, 1.0, 1.1], "900 K": [1.1, 1.1, 1.1, 1.2]}, "highest_power_factor_over_relaxation_time_1e10_W_per_m_K2_s": {"300 K": 2.2, "600 K": 8.3, "900 K": 15}, "doping_at_that_power_factor_per_cm3": {"300 K": 1e+21, "600 K": 1e+21, "900 K": 1e+21}, "seebeck_coefficient_at_that_power_factor_microvolt_per_K": {"300 K": -14, "600 K": -28, "900 K": -37}, "overlap_of_these_bands_eV": 0.91}, "structure": {"cell": {"a": 4.553, "c": 7.491}, "sites": [["Sm", "2a", 0, 0, 0], ["Cu", "2b", "1/3", "2/3", 0.1835], ["Sn", "2b", "1/3", "2/3", 0.7686]], "relaxed_in": "r²SCAN", "starting_structure": "a calculated one from the Materials Project"}, "ground_state": {"method": "r²SCAN", "program": "our DFT code", "energy_above_hull_meV_per_atom": 12, "magnetic_order_without_4f_moments": "none"}, "notes_on_the_results": {"notes": ["The bands are r²SCAN's, corrected by a fit to HSE06's own levels at 78 k-points. Near the edges the fit misses a point that is left out of it by about 16 meV, on average.", "The bands have an overlap of 0.91 eV, against an overlap of 0.75 eV in r²SCAN. A narrow gap or an overlap can change much with the method, and these results with it. The 4f electrons of Sm are held in the core. That leaves out their moments, which would scatter the carriers, and their levels, which may lie in the gap and trap them.", "Within 0.3 eV of their bottom, the conduction bands have minima at M (3 valleys). Valleys with a barrier of under 15 meV between them count as one.", "These bands leave out spin–orbit coupling, which our DFT code can't give with the PAW files that we made to hold 4f in the core. It would change the coefficient wherever it splits or moves a band's edge. In VASP's r²SCAN, the bands have an overlap of 0.74 eV with it, and an overlap of 0.74 eV without.", "BoltzTraP2 interpolated the bands from 669 k-points that symmetry leaves distinct, and misses further points in and around the overlap by about 3 meV.", "If the real crystal has a gap, even HSE06 may leave it too narrow or closed, since the structure was relaxed without one, which can move the bonds that set it.", "The undoped crystal's own electrons and holes change the coefficient by 10 μV/K or more up to 10²¹ per cm³ at 300 K, up to 10²¹ at 600 K and up to 10²¹ at 900 K, and the second set's often at heavier doping and lower temperature too. Those values hang on the overlap, and on giving electrons and holes the same relaxation time.", "The undoped values hang on the overlap, and the coefficient above all on the assumption that electrons and holes have the same relaxation time. At 300, 600 and 900 K the two sets disagree even in its sign, so the bands alone don't settle it.", "The highest power factor is sought among the dopings of 10¹⁷ to 10²¹ per cm³ that give the coefficient the carriers' own sign, and leave the Fermi level within 0.5 eV of the overlap. At 300, 600 and 900 K it is still rising at one of those limits. At 300, 600 and 900 K its coefficient is under 100 μV/K in size, so the carriers' own conduction of heat would leave a poor thermoelectric.", "The remaining notes are on the crystal's structure and ground state.", "The crystal lies 12 meV per atom above another structure of this formula, one built by analogy with a form of SmAuSn, in space group F-43m."]}, "run_times": {"this_property": ["Our DFT code, r²SCAN single point with band energies, 7 runs (6 atoms, 486 k-points): from 12 s (bands at 10 k-points) to 30 s (bands at 246 k-points) on 4 vCPUs (AMD EPYC), summing to 2.4 min.", "Gaussian-process model of a hybrid's correction to the bands, 4 runs: 2 s each on 4 vCPUs (Intel Xeon), summing to 8 s.", "Our DFT code, HSE06 single point with band energies, 3 runs (6 atoms, 75 k-points, light settings): from 2.3 min (bands at 20 k-points) to 2.6 min (bands at 28 k-points) on 16 vCPUs (AMD EPYC), summing to 7.5 min.", "BoltzTraP2, band interpolation and Boltzmann transport (6 atoms, 11 bands, 669 irreducible k-points): 42 s on 4 vCPUs (Intel Xeon).", "BoltzTraP2, band interpolation and search for valleys (6 atoms, 11 bands, 669 irreducible k-points): 32 s on 4 vCPUs (Intel Xeon).", "Together these used 2.3 vCPU-hours."]}}